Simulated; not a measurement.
{"formula": "MgTe6O13", "space_group": "R-3", "property": "band gap under pressure", "method": {"name": "r²SCAN, from cells of slightly less and more volume with the shape and atoms relaxed, at 0 K", "program": "dft", "known_error": "In our tests of r²SCAN on nine mostly stiff crystals without moments, the gap's dE/d ln V was on average 1.0 eV from the measured one and its dE/dP 7 meV per GPa, though a soft crystal's error per GPa can be many times that."}, "notes": ["The slopes leave out spin–orbit coupling, which can change them.", "The remaining notes are on the crystal's structure and ground state.", "The gap in r²SCAN is typically 20 to 30% too narrow, by our tests."], "caution": "Some of these results are doubtful; see the notes after them.", "structure": {"cell": {"a": 10.205, "c": 19.148}, "sites": [["Mg", "6c", 0, 0, 0.2434], ["Te", "18f", 0.0624, 0.2321, 0.9088], ["Te", "18f", 0.0832, 0.238, 0.4042], ["O", "6c", 0, 0, 0.412], ["O", "18f", 0.0021, 0.2524, 0.5528], ["O", "18f", 0.0516, 0.1921, 0.8136], ["O", "18f", 0.055, 0.183, 0.0693], ["O", "18f", 0.091, 0.8873, 0.307]], "relaxed_in": "r²SCAN", "starting_structure": "a measured one from the Crystallography Open Database"}, "values": {"gap_slope_with_pressure_meV_per_GPa": 22.5, "gap_slope_with_log_volume_eV": -1.06, "least_direct_gap_slope_with_log_volume_eV": null, "hydrostatic_bulk_modulus_GPa": 47.1}, "ground_state": {"method": "r²SCAN", "program": "dft", "energy_above_hull_meV_per_atom": 1, "band_gap_eV": 3.51, "band_gap_with_spin_orbit_eV": 3.45, "magnetic_order": "none"}, "notes_on_the_results": {"notes": ["With 2% less and more volume (steps of 0.02 in ln V), and the shape and atoms relaxed, the pressure changes by +1.01 and −0.88 GPa, which is a bulk modulus of 47.1 GPa. Each 1% of volume changes a by 0.32% and c by 0.35%.", "The r²SCAN gap changes by +22 meV when squeezed and by −21 meV when stretched, so dE/d ln V is −1.06 eV and dE/dP is 22.5 meV per GPa.", "The least direct gap changes by −6 meV when squeezed and by −25 meV when stretched. Those make no single slope. The squeezed side alone gives a dE/d ln V of 0.31 eV and the stretched side −1.23, and neither counts as a result."]}, "run_times": {"this_property": ["r²SCAN relaxation in a fixed cell, 5 runs (40 atoms, 81 k-points): from 24 s (3 steps) to 55 s (8 steps) on 16 vCPUs (AMD EPYC), summing to 3.1 min.", "r²SCAN single point with band energies, 3 runs (40 atoms, 3×3×3 k-mesh, bands at 34 k-points): 18 to 19 s each on 16 vCPUs (AMD EPYC), summing to 56 s.", "Together these used 64 vCPU-minutes."]}}